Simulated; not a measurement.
{"formula": "Ag2MgInSe4", "space_group": "I-4", "property": "Bader charges", "method": {"name": "r²SCAN+rVV10, with Bader's analysis of the density", "program": "our DFT code", "known_error": "In our tests on over 100 crystals, our DFT code's and VASP's mean charges of an element differed by 0.01 e in the median, and by about 0.3 e at most, in perchlorates, where our DFT code's match a calculation with all the electrons."}, "notes": ["A Bader charge is not an oxidation state: in a salt it's usually smaller, and in an alloy it also counts how the atoms share the space.", "Our own script averages the atoms' charges, and gives any maximum of the density on a bond between two like atoms of a non-metal or metalloid to those atoms.", "Electrons between the atoms, as in an electride, count as an atom's unless the density has a maximum there."], "values": {"mean_charges_e": {"Ag": 0.36, "Mg": 1.64, "In": 1.14, "Se": -0.87}, "mean_basin_volumes_Å3": {"Ag": 23.1, "Mg": 6.9, "In": 21.1, "Se": 34.9}}, "structure": {"cell": {"a": 6.064, "c": 11.62}, "sites": [["Ag", "2a", 0, 0, 0], ["Ag", "2c", 0, 0.5, 0.25], ["Mg", "2b", 0, 0, 0.5], ["In", "2d", 0, 0.5, 0.75], ["Se", "8g", 0.2462, 0.2485, 0.6235]], "relaxed_in": "r²SCAN+rVV10", "starting_structure": "a calculated one from the Alexandria database"}, "ground_state": {"method": "r²SCAN+rVV10", "program": "our DFT code", "energy_above_hull_meV_per_atom": 92, "magnetic_order": "none"}, "run_times": {"this_property": ["Our DFT code, r²SCAN+rVV10 single point with Bader charges (8 atoms, 432 k-points): 19 s on 16 vCPUs (AMD EPYC)."]}}